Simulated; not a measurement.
{"formula": "La5P4F", "space_group": "I4", "property": "optical response and colour of a metal", "method": {"name": "r²SCAN+rVV10", "program": "dft", "known_error": "In our tests on 21 metals, its reflectance near 633 nm missed the measured one by 4 percentage points in the median, but by 19 to 28 in copper, TiN and AuAl₂, and in an earlier test by 38 in VN."}, "notes": ["The spectrum is that of independent particles, without local fields or spin–orbit coupling. The free electrons' damping isn't calculated, but taken as 0.1 eV. The transitions between bands are smeared by 0.1 eV, and their lifetimes, which would smooth peaks and dips, are left out.", "A reflectance is a flat surface's at normal incidence, and the colour is that of its mirror reflection in daylight. They and ε are means over polarisations. The film is free-standing and has that mean ε, and the sunlight is AM1.5G. The sphere is far smaller than the wavelength, and a value for a range is a mean over photon energy.", "r²SCAN+rVV10 misplaces the f levels of La, so the transitions from or to them are unreliable.", "The lowest plasmon is taken as the first energy at which ε₁ rises through zero with an ε₂ under 2, or under 5 if that zero is sharp. The strongest peak of energy loss can lie far higher."], "values": {"unscreened_plasma_energy_of_free_electrons_eV": 3.32, "least_unscreened_plasma_energy_over_polarisations_eV": 3.1, "polarisation_of_plasmon_and_onset": "along c", "lowest_plasmon_eV": 1.31, "interband_onset_eV": null, "width_of_clear_window_above_plasmon_eV": 0.37, "reflectance_percent": {"450 nm": 30, "550 nm": 28, "633 nm": 25, "650 nm": 23}, "permittivity_at_633_nm": {"ε1": 7.6, "ε2": 3.3}, "interband_ε2": {"0.5 eV": 25, "0.75 eV": 7.4, "1 eV": 3.6, "1.25 eV": 1.7, "1.5 eV": 1.2, "2 eV": 3.5, "3 eV": 6.7, "5 eV": 6.0}, "colour_CIELAB": {"L*": 60, "a*": -3, "b*": -3, "C*": 4}, "sunlight_absorbed_by_an_opaque_piece_percent": 64, "daylight_through_a_10_nm_film_percent": 56, "width_of_hyperbolic_range_eV": 0.0, "absorption_of_a_small_sphere_in_water_um2_per_um3": {"400 to 700 nm": 9.8, "700 to 1350 nm": 16}, "mean_interband_ε2_from_800_to_2500_nm": 5.6}, "structure": {"cell": {"a": 9.366, "c": 5.973}, "sites": [["La", "2a", 0, 0, 0], ["La", "8c", 0.1018, 0.3033, 0.4643], ["P", "8c", 0.0978, 0.2974, 0.965], ["F", "2a", 0, 0, 0.4175]], "relaxed_in": "r²SCAN+rVV10", "starting_structure": "a calculated one from the Alexandria database"}, "ground_state": {"method": "r²SCAN+rVV10", "program": "dft", "energy_above_hull_meV_per_atom": 24, "magnetic_order": "none"}, "notes_on_the_results": {"notes": ["The free electrons' plasma energy is 3.32 eV (3.1 across c and 3.7 along c). The plasmon is given for light polarised along c, where the crystal conducts best. With the transitions between bands, the lowest plasmon lies at 1.31 eV, where that polarisation's ε₁ rises through zero and ε₂, with the free electrons' part, is 1.5. By axis, the lowest plasmons are: 1.37 eV across c and 1.31 eV along c.", "Up to 8 eV, the mean ε₂ of the transitions between bands has local peaks of 10 at 4.0 eV and 7.2 at 6.9 eV. For light polarised along c, the ε₂ of the transitions between bands is already over 1 at 0.3 eV, the lowest energy that is looked at, so no onset is given. But it falls under 1 higher up. Counting only energies below 5 eV, it stays there longest from 1.28 eV, and that stretch ends at 1.68 eV. It stays under 1 from the plasmon up to 1.68 eV, which is a clear window of 0.37 eV.", "At 633 nm, depending on the polarisation, it reflects 24% across c and 26% along c, a contrast of 2 points.", "Between 0.5 and 5 eV, a small sphere of it in water absorbs with its most prominent peak at 1.19 eV, where its cross-section for each volume is 44 μm² per μm³ and ε is −3.6 + 2.9i for the polarisation that absorbs most. By 5 eV that cross-section has risen further, to 65. The sphere's plasmon needs ε₁ near −3.5 and a small ε₂.", "From 4.89 eV to 5.03 eV, ε₁ is negative for one polarisation and positive for another, and that is the widest of several such stretches. But to count as hyperbolic it has to be larger in size than ε₂ in both, and no such range is 0.05 eV wide. Within that stretch it comes nearest at 4.95 eV, where ε is −0.31 + 6.6i across c and 0.26 + 5.9i along c."]}, "run_times": {"this_property": ["r²SCAN+rVV10 single point with independent-particle optics (10 atoms, 256 k-points, 128-point k-mesh for the optics, 176 bands, k·p interpolation between the k-points): 2.2 min on 4 vCPUs (AMD EPYC)."]}}